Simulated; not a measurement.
{"formula": "Ti2VZn2", "space_group": "C2/m", "property": "magnetocrystalline anisotropy and orbital moments", "method": {"name": "r²SCAN with spin–orbit coupling, in the projected form, by second variation, summed by tetrahedra", "program": "dft", "known_error": "On 20 ferromagnetic metals in our tests, given their measured structures and orders, it had the measured easy direction for 16 and the anisotropy constant within a factor of two for 10, but another order can reverse its sign. r²SCAN has no unique form for spins that can tilt. On 60 random magnets with small cells, in the DFT code but with smearing, older PAW data and coarser k-meshes, the spin–orbit part in its multicollinear form, which we trust less, differed from the projected form's by a median of 21%, and had the other sign for 6. In the projected form, second variation came within 10% of self-consistent runs for 56 of the 58 of those that had both."}, "notes": ["The anisotropy is for 0 K, and includes the dipolar energy. We haven't tested the orbital moments against measurements.", "The remaining notes are on the crystal's structure and ground state.", "r²SCAN can give a metal moments that are too large, or that the real one lacks, and can choose the wrong order."], "caution": "Some of these results are doubtful; see the notes after them.", "values": {"anisotropy_constant_MJ_per_m3": 0.013, "anisotropy_energy_meV_per_magnetic_atom": 0.006, "easy_axis": "[0.01 1 0.01]", "hard_axis": "[0.11 −0.01 1]", "direction_is_clear_of_the_k_point_error": true, "orbital_moments_μB": {"spins along [0.01 1 0.01]": {"V": -0.02}, "spins along [−0.60 0.03 1]": {"V": -0.018}}}, "structure": {"cell": {"a": 12.762, "b": 4.382, "c": 2.766, "beta": 101.56}, "sites": [["Ti", "4i", 0.4, 0, 0.1878], ["V", "2a", 0, 0, 0], ["Zn", "4i", 0.1968, 0, 0.4879]], "relaxed_in": "r²SCAN", "starting_structure": "a calculated one from the Alexandria database"}, "ground_state": {"method": "r²SCAN", "program": "dft", "energy_above_hull_meV_per_atom": 70, "magnetic_order": "antiferromagnetic"}, "notes_on_the_results": {"notes": ["In the calculated order, spins are opposed in all of the V–V pairs at 2.77 Å. The real crystal's pattern can be another.", "Spin–orbit coupling is added to the collinear state by second variation. In r²SCAN the spin moments within atomic spheres are V ±1.54 μB.", "The easiest direction is [0.01 1 0.01]. Spins along [−0.60 0.03 1] cost 0.0060 meV per magnetic atom more, and along [0.11 −0.01 1], the hardest, 0.0361. The barrier between the first two is K = 0.0128 MJ/m³, to within about 0.0007 from the k-points and how they are summed. The order has less symmetry than the crystal, and this is for the domain whose spins are reversed by the shortest step along [1 −1 0] and kept by that along [110].", "In meV per magnetic atom, the energy along [−0.60 0.03 1] less that along [0.01 1 0.01] is made of +0.0011 from spin–orbit coupling in second variation with smearing, +0.0005 from removing the smearing and +0.0044 from the dipolar fields between the atoms (without a sample's shape). Half the change in each element's spin–orbit energy is Ti −0.0069, V +0.0027, Zn +0.0053. That splits what two elements cause together equally between them, and would add up to the first part if second order were exact.", "Orbital moments are means over a site's atoms, projected on orthogonalised (Löwdin) atomic orbitals, in second variation, and positive where parallel to the atom's spin.", "The elements' parts nearly cancel, so second variation may be far off a self-consistent result.", "The dipolar part is summed over the spin density of the run without spin–orbit coupling. It leaves out each atom's field on itself, taking an atom to be all the points that lie nearest to it. With touching spheres as the atoms, it would be +0.0043 meV per magnetic atom, in place of +0.0044.", "In its projected form, r²SCAN sees the spin density only along the direction that is being tested, so a tilt of the spins away from that direction has no exchange field.", "The finest k-mesh has 1,960 points. The directions' energies are summed on it by tetrahedra, which have no smearing but converge more slowly with the k-mesh. The density, the spin and orbital moments and the elements' shares have a Gaussian smearing of 0.1 eV. The PAW data and the cutoff, of 429 eV, are the defaults of the DFT code."]}, "run_times": {"this_property": ["r²SCAN single point (10 atoms, 245 k-points, spin-polarised): 14 s on 8 vCPUs (Intel Xeon).", "NumPy and SciPy, dipolar sum over the spin density: 2 s on 8 vCPUs (Intel Xeon).", "r²SCAN single point with force-theorem magnetic anisotropy, continued from the converged state (10 atoms, 245 k-points, 1,960-point k-mesh for the non-self-consistent bands, spin-polarised): 4.8 min on 8 vCPUs (Intel Xeon).", "Together these used 41 vCPU-minutes."]}}